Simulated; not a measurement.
{"formula": "Sc5ZrNi6", "space_group": "Cmmm", "property": "electric field gradients and quadrupole couplings", "method": {"name": "r²SCAN", "program": "our DFT code", "known_error": "In our tests on 74 crystals, 83 quadrupole couplings of various elements lay typically 10% from the measured ones, and within 25% four times in five, though small ones can be far off."}, "notes": ["The gradients are for atoms at rest. Vzz is the tensor's principal value of largest size. A coupling is the size of eQVzz/h, for the isotope's tabulated quadrupole moment Q (Stone, IAEA, INDC(NDS)-0833, 2021). A site's number counts its element's sites in the structure's order."], "caution": "Some of these results are doubtful; see the notes after them.", "values": {"sites": {"Sc1": {"Vzz_1e21_V_per_m2": 0.71, "asymmetry": 0.56, "Vzz_axis": "along a", "isotope": "45Sc", "quadrupole_coupling_size_MHz": 3.75, "highest_NQR_line_MHz": 0.778}, "Sc2": {"Vzz_1e21_V_per_m2": -0.23, "asymmetry": 0.83, "Vzz_axis": "along a", "isotope": "45Sc", "quadrupole_coupling_size_MHz": 1.23, "highest_NQR_line_MHz": 0.244}, "Sc3": {"Vzz_1e21_V_per_m2": 0.24, "asymmetry": 0.78, "Vzz_axis": "along c", "isotope": "45Sc", "quadrupole_coupling_size_MHz": 1.29, "highest_NQR_line_MHz": 0.259}, "Zr": {"Vzz_1e21_V_per_m2": -0.43, "asymmetry": 0.72, "isotope": "91Zr", "quadrupole_coupling_size_MHz": 1.83, "highest_NQR_line_MHz": 0.507}, "Ni1": {"Vzz_1e21_V_per_m2": 0.65, "asymmetry": 0.09, "isotope": "61Ni", "quadrupole_coupling_size_MHz": 2.56, "highest_NQR_line_MHz": 1.28}, "Ni2": {"Vzz_1e21_V_per_m2": null}}}, "structure": {"cell": {"a": 4.464, "b": 13.403, "c": 6.319}, "sites": [["Sc", "2a", 0, 0, 0], ["Sc", "4i", 0, 0.3331, 0], ["Sc", "4j", 0, 0.3307, 0.5], ["Zr", "2d", 0, 0, 0.5], ["Ni", "4l", 0, 0.5, 0.2608], ["Ni", "8n", 0, 0.163, 0.2502]], "relaxed_in": "r²SCAN", "starting_structure": "a calculated one from the Alexandria database"}, "ground_state": {"method": "r²SCAN", "program": "our DFT code", "energy_above_hull_meV_per_atom": 16, "magnetic_order": "none"}, "notes_on_the_results": {"notes": ["In 10²¹ V/m², Vzz comes out as +0.29 (asymmetry 0.58) at Ni2. That isn't given as a value, since it changes much with the k-points.", "At Sc2, a coarser mesh of k-points changes the gradient by 12%.", "At Sc3, a coarser mesh of k-points changes the gradient by 21%.", "The gradient at Ni1 is less sure than the known error says. In our repeats of gradients over 0.3 × 10²¹ V/m² that passed our other checks, our DFT code's and VASP's sizes differed by over a quarter at 17 of 48 sites of Ni and 12 of 44 of Ir, against 4% of all others.", "At Zr and Ni1, a coarser mesh of k-points may change the gradient by up to a quarter, or by 0.04 × 10²¹ V/m² where it is small.", "Where the asymmetry is near 1, Vzz's sign and axis say little."]}, "run_times": {"this_property": ["Our DFT code, r²SCAN single point with electric field gradients, 2 runs (12 atoms): 14 s (480 k-points) and 21 s (960 k-points) on 16 vCPUs (AMD EPYC)."]}}